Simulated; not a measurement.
{"material": "amorphous SiO₂/largely crystalline HfO₂ with an oxide layer of La, at 3.6×10¹⁴ cations/cm²", "family": "thinner and thicker dipole layers between amorphous silica and largely crystalline hafnia", "design": {"dopant": "La", "codopant": null, "share": 50, "cations": 4}, "added_cations_1e14_per_cm2": {"La": 3.63}, "method": "Learned potentials made this structure. NEP89 quenched the two films, and PET-MAD relaxed them, and then, with every mass set to 25 u, melted the middle of the stack at 5000 K, held it at 3200 K for 4.5 ps, cooled it to 1400 K in 9 ps and then to 100 K, and relaxed it. r²SCAN at 500 eV (PAW, Γ point, dipole correction) then relaxed it for up to 12 steps, towards 0.12 eV/Å. Atoms tagged 0 stayed where the potentials put them, and those tagged 2 moved as one body. The undoped stacks' and crystalline oxides' values were calculated beforehand in the DFT code, with the same PAW files. A threshold shift is the vacuum step of a blank, which is the same stack with a layer of HfO₂, less this stack's. The blank's layer has as many cations as this one. What HSE06 adds to the blank is taken from a blank with eight. No cell was tested for whether bonds still join the silica to the hafnia.", "check_against_measurements": "At this dose the method failed its check. With La, Al and Y, mean shifts from the blank were 0.165 V off, where predicting no shift gives 0.166, though the three came out in the measured order. From the stack with no layer, which wasn't the check's zero, they were 0.05 V off. The measured values were interpolated or scaled from other doses, and the other elements and quantities are unchecked at this one. Measured with La alone, in other stacks: −55 mV for each 10¹⁴/cm² (Suarez-Segovia et al., IEEE Electron Device Letters), and −0.35 V from a cap of unknown dose (Sato et al., VLSI Symposium 2008).", "limits": "There is no silicon channel, gate metal or fixed charge, and the layer was put at the interface by hand. The potentials have no explicit long-range electrostatics. PET-MAD's energies favour large dipoles more than r²SCAN's do, so it probably exaggerates differences between layers. The slab's free faces can set its gap. The melt's height is fixed by an assumed volume for each oxide, which the added thickness mostly repeats.", "note": "This is one small glass. Its step scatters from glass to glass by 0.6 to 1.2 V, depending on the layer, so only the mean of many is a prediction. A state's shares are as the DFT code divides it among the atoms, and another division would give other shares.", "zero_of_the_shifts": "The blank only adds HfO₂ to HfO₂, which should shift nothing, yet its vacuum step lies 0.21 ± 0.05 V from that of the stack with no layer, for an unknown cause. So the zero of these shifts is unsure by about that much, and those from the blank were mostly more negative than the measured ones.", "threshold_shift_of_all_cells_V": {"mean": -0.358, "standard_error": 0.069, "cells": 128, "mean_from_the_stack_with_no_layer": -0.145}, "r2SCAN": {"vacuum_step_hafnia_less_silica_eV": -0.98, "slab_gap_eV": 3.189, "highest_filled_state_shares": {"Si": 0.04, "O": 0.92, "Hf": 0.0, "La": 0.04}, "lowest_empty_state_shares": {"Si": 0.0, "O": 0.45, "Hf": 0.52, "La": 0.03}, "threshold_shift_V": 0.481, "largest_force_left_eV_per_angstrom": 0.049, "dopants": {"La": {"effective_coordination_number": 5.21, "oxygen_bond_angstrom": 2.419, "share_of_its_oxygens_on_Si": 0.73, "share_of_its_oxygens_on_Hf": 0.64}}, "Si_O_Si_bridges": 39, "oxygens_on_one_Si": 18, "O_O_bonds": 0}, "structure_from_the_learned_potentials": {"cell_angstrom": [10.5, 10.5, 29.0], "elements": "Si O O Si Si Si Si O O Si Si O Si O O O O O O Si O O Si O O O O Si O Si O Si O O O O O O Si O O O Si O Si O Si Si O Si O Si Si O O Si O O O O O O O Si O Si O O O O O O O O O O Hf O O O O O O Hf Hf O Hf Hf Hf Hf O Hf O O Hf Hf Hf O O O O O O Hf Hf O O O O O O O Hf O O Hf O O O O O Hf O Hf O O O O O O O Hf O Hf O Hf Hf O O O Hf O Hf Hf O O La O O O La La La O", "tags": "1110011111001010100011011001101010001010101110000111001010011011011101011112112112111111121112112111212211211121221112212111221212211211211122111111111111", "positions_angstrom": [[9.279, 1.124, 13.21], [4.858, 5.246, 10.2], [7.727, 1.53, 13.166], [3.596, 3.694, 6.617], [5.059, 10.08, 8.437], [7.906, 5.567, 13.212], [1.463, 3.492, 17.405], [9.424, 10.174, 12.45], [1.084, 9.192, 13.83], [1.509, 8.185, 12.596], [6.963, 6.134, 8.205], [6.933, 4.547, 8.495], [9.774, 9.476, 10.994], [4.485, 0.013, 5.227], [6.41, 4.924, 13.285], [4.47, 0.942, 7.741], [2.573, 1.707, 13.003], [0.477, 1.61, 7.884], [4.698, 9.013, 7.289], [1.615, 8.083, 7.076], [4.166, 6.316, 13.83], [10.236, 5.846, 9.324], [4.222, 6.594, 6.57], [0.343, 4.448, 11.43], [8.379, 3.609, 10.656], [10.227, 4.294, 7.226], [6.672, 10.283, 8.604], [6.236, 0.946, 13.414], [3.928, 3.817, 13.506], [5.058, 1.201, 6.224], [9.911, 0.84, 14.688], [3.952, 9.093, 5.826], [10.026, 10.464, 9.742], [4.401, 7.62, 5.289], [2.312, 8.982, 5.867], [0.42, 6.954, 7.004], [1.08, 6.745, 13.185], [8.428, 6.353, 7.502], [4.54, 3.758, 9.753], [5.656, 6.439, 7.312], [0.604, 8.596, 11.287], [4.059, 3.789, 8.165], [3.786, 2.55, 12.396], [3.544, 3.069, 10.884], [7.326, 3.288, 9.448], [4.502, 2.638, 5.773], [7.608, 0.792, 7.705], [0.862, 3.185, 7.701], [8.03, 2.126, 8.576], [7.337, 7.479, 10.969], [3.891, 9.501, 14.754], [0.978, 5.066, 10.075], [9.959, 5.845, 7.743], [2.048, 3.235, 6.601], [8.428, 8.634, 10.733], [10.395, 0.1, 8.138], [6.836, 7.094, 9.481], [1.39, 3.783, 9.128], [3.802, 5.15, 5.969], [5.186, 1.746, 12.499], [5.93, 1.263, 14.971], [8.996, 0.065, 7.276], [2.883, 3.955, 16.776], [4.986, 4.932, 14.014], [0.916, 9.347, 7.877], [9.518, 3.648, 11.82], [5.87, 2.79, 9.917], [4.403, 9.57, 9.772], [6.688, 1.162, 6.389], [2.116, 6.108, 10.369], [2.917, 7.122, 7.485], [8.125, 6.341, 11.812], [3.952, 0.133, 19.854], [1.239, 1.89, 17.02], [9.069, 7.72, 19.975], [6.731, 0.276, 23.773], [4.894, 8.351, 13.356], [8.327, 7.462, 17.106], [8.661, 6.052, 22.133], [0.449, 4.478, 16.635], [2.931, 9.733, 17.347], [9.925, 4.012, 21.392], [6.349, 4.968, 18.078], [6.447, 1.119, 16.8], [1.494, 8.22, 17.304], [1.402, 3.628, 19.042], [3.072, 0.955, 18.35], [5.117, 6.728, 19.409], [0.189, 2.386, 20.442], [5.259, 5.853, 22.643], [9.236, 5.094, 19.058], [5.595, 2.113, 20.756], [5.33, 4.757, 15.652], [3.572, 9.444, 22.601], [7.716, 8.933, 18.32], [10.287, 5.985, 20.729], [7.598, 7.631, 21.427], [6.412, 2.444, 18.638], [8.1, 6.553, 14.487], [1.426, 0.849, 19.575], [6.644, 4.854, 23.617], [3.961, 2.671, 19.422], [0.364, 7.553, 21.897], [5.491, 9.895, 22.583], [4.551, 8.67, 16.452], [6.522, 8.314, 19.808], [7.405, 2.719, 21.683], [6.257, 6.029, 20.892], [8.201, 2.2, 16.711], [3.628, 7.633, 20.296], [1.983, 2.516, 21.518], [3.024, 7.267, 16.473], [2.736, 0.587, 21.345], [6.057, 7.923, 22.753], [5.626, 7.291, 17.554], [9.839, 6.027, 17.365], [9.302, 10.069, 18.938], [6.377, 0.308, 20.966], [4.617, 4.139, 21.62], [8.947, 4.341, 13.185], [3.505, 6.584, 23.145], [2.923, 4.136, 20.592], [9.493, 2.29, 18.823], [9.721, 0.863, 17.273], [8.54, 9.31, 22.044], [9.884, 0.844, 21.488], [4.443, 1.798, 17.045], [8.896, 2.44, 23.722], [0.675, 7.028, 18.674], [1.832, 5.678, 21.11], [4.452, 1.33, 22.169], [6.782, 6.204, 16.226], [8.337, 4.883, 16.554], [8.173, 0.968, 22.604], [0.376, 7.158, 15.969], [10.133, 9.361, 20.842], [8.298, 4.095, 22.818], [3.868, 5.164, 19.002], [8.13, 10.189, 16.627], [0.342, 9.741, 16.609], [2.455, 7.711, 21.901], [1.45, 9.642, 21.649], [4.691, 3.789, 17.727], [8.036, 3.654, 18.15], [3.109, 8.329, 12.278], [5.935, 7.701, 11.74], [3.972, 7.307, 10.077], [5.876, 7.788, 15.137], [5.87, 9.853, 17.583], [6.208, 9.866, 13.186], [2.042, 0.554, 14.764], [2.017, 5.656, 14.807], [9.419, 8.767, 14.805], [10.047, 2.191, 12.294]]}, "structure_after_r2SCAN": {"cell_angstrom": [10.5, 10.5, 29.0], "elements": "Si O O Si Si Si Si O O Si Si O Si O O O O O O Si O O Si O O O O Si O Si O Si O O O O O O Si O O O Si O Si O Si Si O Si O Si Si O O Si O O O O O O O Si O Si O O O O O O O O O O Hf O O O O O O Hf Hf O Hf Hf Hf Hf O Hf O O Hf Hf Hf O O O O O O Hf Hf O O O O O O O Hf O O Hf O O O O O Hf O Hf O O O O O O O Hf O Hf O Hf Hf O O O Hf O Hf Hf O O La O O O La La La O", "tags": "1110011111001010100011011001101010001010101110000111001010011011011101011112112112111111121112112111212211211121221112212111221212211211211122111111111111", "positions_angstrom": [[9.086, 1.205, 13.226], [4.848, 5.229, 10.226], [7.542, 1.624, 13.136], [3.596, 3.694, 6.617], [5.059, 10.08, 8.437], [7.785, 5.658, 13.2], [1.15, 3.551, 17.329], [9.283, 10.278, 12.438], [0.906, 9.227, 13.826], [1.361, 8.246, 12.575], [6.963, 6.134, 8.205], [6.933, 4.547, 8.495], [9.638, 9.56, 10.99], [4.485, 0.013, 5.227], [6.299, 4.992, 13.274], [4.47, 0.942, 7.741], [2.402, 1.762, 12.948], [0.477, 1.61, 7.884], [4.698, 9.013, 7.289], [1.615, 8.083, 7.076], [3.989, 6.357, 13.651], [10.216, 5.839, 9.326], [4.222, 6.594, 6.57], [0.301, 4.44, 11.429], [8.325, 3.634, 10.67], [10.227, 4.294, 7.226], [6.672, 10.283, 8.604], [6.074, 0.973, 13.373], [3.843, 3.813, 13.389], [5.058, 1.201, 6.224], [9.655, 0.901, 14.725], [3.952, 9.093, 5.826], [9.976, 10.504, 9.732], [4.401, 7.62, 5.289], [2.312, 8.982, 5.867], [0.42, 6.954, 7.004], [0.965, 6.79, 13.137], [8.428, 6.353, 7.502], [4.521, 3.751, 9.744], [5.656, 6.439, 7.312], [0.426, 8.637, 11.296], [4.059, 3.789, 8.165], [3.651, 2.535, 12.315], [3.465, 3.052, 10.803], [7.304, 3.283, 9.442], [4.502, 2.638, 5.773], [7.608, 0.792, 7.705], [0.862, 3.185, 7.701], [8.03, 2.126, 8.576], [7.233, 7.557, 10.95], [3.72, 9.615, 14.667], [0.949, 5.053, 10.077], [9.959, 5.845, 7.743], [2.048, 3.235, 6.601], [8.268, 8.76, 10.732], [10.395, 0.1, 8.138], [6.8, 7.104, 9.469], [1.39, 3.783, 9.128], [3.802, 5.15, 5.969], [5.0, 1.642, 12.392], [5.671, 1.373, 14.89], [8.996, 0.065, 7.276], [2.576, 4.02, 16.716], [4.82, 4.987, 13.893], [0.916, 9.347, 7.877], [9.443, 3.718, 11.841], [5.85, 2.782, 9.911], [4.389, 9.56, 9.762], [6.688, 1.162, 6.389], [2.073, 6.101, 10.388], [2.917, 7.122, 7.485], [8.035, 6.45, 11.816], [3.606, 0.198, 19.775], [0.966, 1.943, 16.958], [8.714, 7.791, 19.897], [6.373, 0.347, 23.687], [4.728, 8.424, 13.286], [8.046, 7.529, 17.039], [8.303, 6.123, 22.047], [0.136, 4.512, 16.541], [2.641, 9.807, 17.233], [9.567, 4.083, 21.305], [6.039, 5.046, 17.986], [6.132, 1.197, 16.727], [1.209, 8.259, 17.232], [1.072, 3.706, 18.961], [2.742, 1.019, 18.26], [4.781, 6.819, 19.321], [-0.159, 2.452, 20.366], [4.901, 5.924, 22.556], [8.925, 5.169, 18.962], [5.236, 2.186, 20.669], [5.032, 4.853, 15.559], [3.213, 9.515, 22.515], [7.38, 8.992, 18.233], [9.932, 6.055, 20.646], [7.24, 7.702, 21.34], [6.078, 2.535, 18.567], [7.916, 6.656, 14.472], [1.092, 0.918, 19.497], [6.285, 4.925, 23.53], [3.616, 2.735, 19.336], [0.005, 7.624, 21.811], [5.133, 9.966, 22.496], [4.271, 8.748, 16.369], [6.174, 8.394, 19.739], [7.047, 2.79, 21.597], [5.888, 6.098, 20.8], [7.872, 2.275, 16.635], [3.276, 7.702, 20.203], [1.625, 2.586, 21.431], [2.779, 7.33, 16.404], [2.377, 0.658, 21.259], [5.699, 7.994, 22.667], [5.367, 7.394, 17.492], [9.541, 6.078, 17.252], [8.937, 10.156, 18.866], [6.018, 0.379, 20.879], [4.259, 4.21, 21.533], [8.862, 4.462, 13.177], [3.146, 6.655, 23.058], [2.571, 4.213, 20.5], [9.198, 2.37, 18.712], [9.406, 0.922, 17.167], [8.182, 9.381, 21.958], [9.526, 0.915, 21.402], [4.127, 1.864, 16.963], [8.538, 2.51, 23.636], [0.354, 7.1, 18.599], [1.474, 5.749, 21.024], [4.093, 1.401, 22.083], [6.489, 6.273, 16.168], [8.036, 4.936, 16.474], [7.815, 1.039, 22.517], [0.136, 7.194, 15.899], [9.774, 9.434, 20.756], [7.939, 4.166, 22.732], [3.561, 5.229, 18.937], [7.809, 10.252, 16.547], [0.034, 9.772, 16.605], [2.096, 7.782, 21.814], [1.092, 9.713, 21.563], [4.383, 3.863, 17.654], [7.726, 3.72, 18.067], [2.947, 8.431, 12.233], [5.824, 7.766, 11.714], [3.921, 7.285, 10.042], [5.595, 7.81, 15.073], [5.555, 9.939, 17.511], [6.156, 9.878, 13.254], [1.843, 0.622, 14.706], [1.851, 5.694, 14.752], [9.169, 8.83, 14.755], [9.932, 2.277, 12.398]]}, "run_times": ["melt and quench of 2 cells with the learned potential PET-MAD, 64 runs (154 atoms): 1,943 to 4,357 s each on 4 vCPUs (AMD EPYC, Intel Xeon).", "r²SCAN relaxation, 128 runs (154 atoms): 103 to 865 s each on 16 vCPUs (AMD EPYC, Intel Xeon).", "HSE06 single point, 4 runs (154 atoms): 361 to 417 s each on 16 vCPUs (AMD EPYC)."]}